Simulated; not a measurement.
{"formula": "RbU(PO4)2", "space_group": "P-3m1", "property": "electric field gradients and quadrupole couplings", "method": {"name": "r²SCAN+U (U = 1 eV on uranium)", "program": "dft", "known_error": "In our tests on 74 crystals, none a known magnet or with a U, 83 quadrupole couplings lay typically 10% from the measured ones, but small ones can be far off, and in four salts with nearly degenerate d orbitals Fe's Mössbauer splittings were mostly 1.6 to 3 times too large."}, "notes": ["The gradients are for atoms at rest. Vzz is the tensor's principal value of largest size. A coupling is the size of eQVzz/h, for the isotope's tabulated quadrupole moment Q (Stone, IAEA, INDC(NDS)-0833, 2021). A site's number counts its element's sites in the structure's order.", "Spin–orbit coupling is left out, which can move the gradients at and beside U. In our tests it moved some heavy elements' by next to nothing, and Bi's in Bi₂Se₃ by over half.", "The gradients are those of the magnetic state, whose order, uneven filling of the orbitals or slight distortion can give a site a gradient or an asymmetry that the structure's symmetry forbids. Where it makes a site's atoms differ, the largest is given. An NQR line leaves out the hyperfine field of that order, which would split it.", "The remaining notes are on the crystal's structure and ground state.", "The ground state's moments on uranium are the spins alone, without the orbital moments that spin–orbit coupling brings. The real moments on uranium, and their order, may be quite different, or they may vanish.", "In our tests on UO₂, CeO₂ and CeF₃, the gap in r²SCAN+U was about 1 to 3 eV too narrow (against the measured gaps in Chen and Kaltsoyannis, J. Phys. Chem. C 126, 11426, 2022; Lukens et al., Chemical Science, 2023; and Itoh et al., Journal of Luminescence, 2009).", "With spin–orbit coupling a gap in r²SCAN+U is usually too narrow, so it needn't be nearer the real one than the gap without.", "r²SCAN+U can choose the wrong magnetic order, or give one to a crystal that really has none."], "caution": "The crystal's structure or ground state is in some doubt; see the notes after the results.", "structure": {"cell": {"a": 5.452, "c": 8.292}, "sites": [["Rb", "1a", 0, 0, 0], ["U", "1b", 0, 0, 0.5], ["P", "2d", "1/3", "2/3", 0.271], ["O", "2d", "1/3", "2/3", 0.0931], ["O", "6i", 0.1813, 0.8187, 0.3455]], "relaxed_in": "r²SCAN+U (U = 1 eV on uranium)", "starting_structure": "a calculated one from the Alexandria database"}, "values": {"sites": {"Rb": {"Vzz_1e21_V_per_m2": 3.77, "asymmetry": 0.0, "Vzz_axis": "along c", "isotope": "87Rb", "quadrupole_coupling_size_MHz": 12.2, "highest_NQR_line_MHz": 6.08}, "U": {"Vzz_1e21_V_per_m2": null}, "P": {"Vzz_1e21_V_per_m2": -5.47, "asymmetry": 0.0}, "O1": {"Vzz_1e21_V_per_m2": 7.08, "asymmetry": 0.0, "isotope": "17O", "quadrupole_coupling_size_MHz": 4.38, "highest_NQR_line_MHz": 1.32}, "O2": {"Vzz_1e21_V_per_m2": 9.17, "asymmetry": 0.04, "isotope": "17O", "quadrupole_coupling_size_MHz": 5.68, "highest_NQR_line_MHz": 1.7}}}, "ground_state": {"method": "r²SCAN+U", "program": "dft", "energy_above_hull_meV_per_atom": 11, "magnetic_order": "ferromagnetic", "kind_of_order_is_decided_in_this_method": false}, "notes_on_the_results": {"notes": ["In 10²¹ V/m², Vzz comes out as −7.48 (asymmetry 0.00) at U. That isn't given as a value, since the f shell may be partly filled, and this calculation can't be relied on for which of its orbitals are filled.", "The remaining notes are on the crystal's structure and ground state.", "The magnetic order is undecided, since the lowest states are too close to rank with confidence.", "The gap depends on the order: in r²SCAN+U and on the same k-points, another state, with opposed spins and no net moment, has a gap that is 0.06 eV wider.", "The electrons with a U may settle in several states, and this is the lowest that a search found in this cell."]}, "run_times": {"this_property": ["r²SCAN+U single point with electric field gradients (12 atoms, 240 k-points, spin-polarised): 69 s on 4 vCPUs (Intel Xeon)."]}}